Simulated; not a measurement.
{"series": "The residual resistivity of CoSi2 (fluorite) as it loses its order", "what_changes": "the long-range chemical order, and lastly the lattice", "about": "These values are gathered from the members' own records, and the series may have further members that aren't given here. A pair of members is compared in the methods that have both. The methods disagree on it if two put it in opposite orders, each by more than any stated margin, and it's otherwise too close to tell if one is within that margin. Signs are counted likewise. A percentage is null where the mean size is within the margin. Agreement between methods doesn't show that they're right.", "quantities": [{"quantity": "the residual resistivity, in µΩ·cm", "methods_and_checks": [{"for": ["an order of 0.89", "an order of 0.74", "an order of 0.50"], "about": "The Kubo–Greenwood formula on plane-wave DFT in VASP, with our own extrapolation from an added scattering rate η to none, in three random supercells of about 200 sites, with their atoms at rest after relaxations by a learned potential and then PBEsol. The cells' scatter leaves a value unsure by several per cent or more, in all the methods alike, so close members' order is unsure. We didn't calculate whether a crystal would hold so much disorder. We compared about 680 of our results with about 3 defects for each 100 sites, in PBEsol, with the dilute limit by another method and program, which they needn't match exactly. In hosts with ample carriers, about 530 defects with no spin gave a median of 0.99 times that limit, with four fifths between 0.78 and 1.22 times, and all between 0.3 and 2.5. Another 70 weak scatterers, whose limit is under 5 µΩ·cm, gave 0.8 to 2.3 times, and 34 that were run with spin 0.2 to 1.9. In semimetals and other hosts with few carriers, 46 gave 0.1 to 3.3 times. That leaves out the cases that we call unresolved and ten whose guests lay in another place, and no larger amount was compared. The functionals share these errors, so their spread is no bound on them. This method narrowly passed its lab check on crystals. r²SCAN (or PBEsol, for three with moments) was off by a factor of 1.32 on average, where our limit for passing is 1.35, against the measured residual resistivities of 21 crystals with 2 to 26% of vacancies or solutes. It gave 0.6 to 1.3 times the measured value, but 3.5 times for one nitride whose perfect crystal is unstable. It put in the right order all ten pairs that differ only in amount, and whose measured values differ by over 20%. None had interstitials or exchanged atoms, and none was of NiAl, TiN, Ru, Mo, Rh or Ir."}, {"for": ["amorphous"], "about": "The Kubo–Greenwood formula on plane-wave DFT in VASP, with our own extrapolation from an added scattering rate η to none, in three glasses of about 140 atoms that a learned potential quenched, with their atoms at rest after relaxations by a learned potential and then PBEsol. The cells' scatter leaves a value unsure by several per cent or more, in all the methods alike, so close members' order is unsure. We haven't tested the size of the glass's cell, or the speed of its quench. This method missed its lab check on glasses. r²SCAN (or PBEsol, for one with moments) was off by a factor of 1.5 on average, where our limit for passing is 1.35, against the measured resistivities of 14 amorphous alloys of transition metals with Si, Al or N. It was too low for 12 of them, and sevenfold too low for the richest in Si. It also put two of Ti with Si in the wrong order, among three pairs that differ only in composition. All were of two elements, only one had N, and none had Cu, Ru, Rh, Ir, B, C, O or two transition metals."}], "members": [{"member": "an order of 0.89", "note": "Its moments began parallel, and its electrons' spins never flip. Unaligned moments or spin–orbit coupling could raise the value. r²SCAN tends to overestimate metals' moments.", "PBEsol": 88.6, "r²SCAN": 76.5, "LDA": 92.3}, {"member": "an order of 0.74", "note": "Its moments are collinear, in the lowest order of one or two starts, and its electrons' spins never flip. Unaligned moments or spin–orbit coupling could raise the value. r²SCAN tends to overestimate metals' moments. A relaxation stopped early, with forces of up to 0.14 eV/Å and pressures of up to 0.4 GPa.", "PBEsol": 154.0, "r²SCAN": 157.0, "LDA": 156.0}, {"member": "an order of 0.50", "note": "Its moments began parallel, and its electrons' spins never flip. Unaligned moments or spin–orbit coupling could raise the value. r²SCAN tends to overestimate metals' moments. In the relaxation up to 24% of a cell's atoms on sites moved by over 0.6 Å, so the lattice has partly rebuilt itself, and the name says only how it began. A cell changed its shape by 3%, which a film's surroundings might not allow. A relaxation stopped early, with forces of up to 0.48 eV/Å and pressures of up to 0.7 GPa.", "PBEsol": 190.0, "r²SCAN": 213.0, "LDA": 185.0}, {"member": "amorphous", "note": "Above about 300 µΩ·cm, localisation and the functionals' too small gaps matter, so the true value may be far higher. In our lab check, glasses with 65% of Si or more came out too low, by up to sevenfold. A relaxation stopped early, with forces of up to 0.26 eV/Å and pressures of up to 0.4 GPa.", "r²SCAN": 325.0, "PBEsol": 288.0, "LDA": 283.0}], "agreement": {"margin": 2.0, "all methods": {"on_each_member's_sign": {"agree": 4, "disagree": 0}, "on_each_pair's_order": {"agree": 6, "disagree": 0}}, "r²SCAN against PBEsol": {"on_each_member's_sign": {"agree": 4, "disagree": 0}, "on_each_pair's_order": {"agree": 6, "disagree": 0}, "mean_difference": 12.7, "mean_absolute_difference_as_percent_of_the_mean_size": 10.4, "mean_absolute_difference_in_changes_between_members_as_percent_of_their_mean_size": 26.4}, "LDA against PBEsol": {"on_each_member's_sign": {"agree": 4, "disagree": 0}, "on_each_pair's_order": {"agree": 6, "disagree": 0}, "mean_difference": -1.07, "mean_absolute_difference_as_percent_of_the_mean_size": 2.2, "mean_absolute_difference_in_changes_between_members_as_percent_of_their_mean_size": 5.2}}}]}